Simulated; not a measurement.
{"formula": "Y2Cu2O5", "space_group": "Pna2_1", "property": "refractive index and optical absorption", "method": {"name": "r²SCAN by independent particles, moved to HSE06's gap, without excitons, local fields, phonons or spin–orbit coupling", "program": "dft", "known_error": "We have no test on magnets, and in our tests on 54 other crystals with direct gaps over 1.2 eV, it missed the refractive index measured below the gap by 3% on average."}, "notes": ["The onsets share the error of HSE06's gap. In our tests on nine magnetic oxides of copper, HSE06's gap was always wider than the measured one, by 1.4 eV on average.", "Coordinates of k are in the reciprocal axes of the conventional cell.", "The remaining notes are on the crystal's structure and ground state.", "r²SCAN can choose the wrong magnetic order, or give one to a crystal that really has none."], "caution": "Some of these results are doubtful; see the notes after them.", "values": {"refractive_index_at_long_wavelengths": 1.96, "electronic_permittivity": 3.85, "refractive_index_at_589_nm": 2.01, "refractive_index_at_589_nm_by_polarisation": {"along a": 2.05, "along b": 1.95, "along c": 2.04}, "birefringence_at_long_wavelengths": 0.089, "birefringence_at_589_nm": 0.108, "abbe_number": 26, "onset_of_direct_absorption_at_1_per_μm_eV": 3.65, "onset_above_band_gap_eV": 0.03, "onset_of_direct_absorption_at_10_per_μm_eV": 4.4, "direct_absorption_at_589_nm_per_μm": 0, "efficiency_of_an_ideal_solar_cell_0.5_μm_thick_by_direct_absorption_percent": 0.6}, "structure": {"cell": {"a": 10.804, "b": 3.506, "c": 12.451}, "sites": [["Y", "4a", 0.0429, 0.2203, 0], ["Y", "4a", 0.2074, 0.2194, 0.3281], ["Cu", "4a", 0.0116, 0.34, 0.7161], ["Cu", "4a", 0.2378, 0.1556, 0.6125], ["O", "4a", 0.075, 0.7264, 0.3545], ["O", "4a", 0.0725, 0.2775, 0.5666], ["O", "4a", 0.1248, 0.3467, 0.1641], ["O", "4a", 0.1754, 0.7234, 0.9743], ["O", "4a", 0.1768, 0.2164, 0.7625]], "relaxed_in": "r²SCAN", "starting_structure": "a measured one from the Crystallography Open Database"}, "ground_state": {"method": "r²SCAN", "program": "dft", "energy_above_hull_meV_per_atom": 31, "magnetic_order": "antiferromagnetic"}, "notes_on_the_results": {"notes": ["Every transition is moved up by 2.17 eV, which makes the least direct gap 3.64 eV, as in HSE06. The band gap in HSE06 is 3.61 eV, and without phonons nothing is absorbed between the two.", "The transition across r²SCAN's least direct gap, at a point near k = (0.33, 0, 0.5), is weak: its Kane energy 2|p|²/m is 0.02 eV, as a mean over polarisations (0.00 along a, 0.00 along b and 0.05 along c). No transition at that point up to 3.0 eV higher has a mean Kane energy of 1 eV.", "Some polarisation reaches 1 per μm at 3.64 eV, and at 3.94 eV all of them do, a spread of 0.30 eV. By axis, it is first reached at 3.94 eV along a, 3.84 eV along b and 3.64 eV along c.", "Up to 11 eV, the mean ε₂, smoothed, has peaks of 2.8 at 4.8 eV, 1.9 at 6.0 eV and 3.8 at 9.1 eV.", "The shift exceeds the gap that it corrects, so the strength of the absorption near the edge is uncertain. Where that absorption is strong, the index is uncertain too, even at long wavelengths. In a magnet one shift for all transitions is crude, and those within an ion's own shell, which colour many such crystals, are missing.", "The remaining notes are on the crystal's structure and ground state.", "Without a U, the gap in r²SCAN of a compound with moments on an open d shell can be several times too narrow."]}, "run_times": {"this_property": ["HSE06 single point with band energies (36 atoms, 24 k-points, bands at 5 k-points, spin-polarised): 2.5 min on 32 vCPUs (AMD EPYC).", "r²SCAN single point with independent-particle optics, 2 runs (36 atoms, 108 k-points, spin-polarised): 2.8 min (1 k-point for the optics, 86 empty bands) and 41 min (143 empty bands) on 16 vCPUs (AMD EPYC).", "Together these used 13 vCPU-hours."]}}